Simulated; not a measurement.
{"formula": "InAlO3", "space_group": "Pnma", "property": "Seebeck coefficient against doping and temperature", "of": {"carriers": "holes"}, "method": {"name": "Boltzmann equation at a constant relaxation time, on HSE06's bands with spin–orbit coupling, as our own script fitted them to its levels and r²SCAN's", "program": "The DFT code and BoltzTraP2 26.3.1", "known_error": "In our only tests with gaps over 1 eV in r²SCAN, on three oxides and TiCoSb, whose gaps reach 2.2 eV, it fell short of all 14 measured coefficients, typically by a third."}, "notes": ["BoltzTraP2 interpolated the bands from 131 k-points that symmetry leaves distinct, and misses further points near the edges by about 3 meV.", "Each mass is that of one parabolic band with as many holes and the same conductivity or Seebeck coefficient.", "The values without an axis are for grains of all orientations side by side.", "While one sign of carrier conducts, the coefficient depends on how the relaxation time changes with energy, and not on its length. The second set of values has scattering in proportion to the density of states, which in doped crystals missed measurements by more, nearly always falling short, and sometimes had the wrong sign.", "Doping only moves the Fermi level in the static crystal's bands, which is crude at 10²¹ per cm³. Phonon drag and polarons are left out, and whether the crystal can be so doped or so heated isn't calculated.", "The remaining notes are on the crystal's structure and ground state.", "The gap in r²SCAN is typically 20 to 30% too narrow, by our tests."], "caution": "Some of these results are doubtful; see the notes after them.", "structure": {"cell": {"a": 5.243, "b": 7.387, "c": 5.054}, "sites": [["In", "4c", 0.0562, 0.25, 0.4817], ["Al", "4a", 0, 0, 0], ["O", "4c", 0.4557, 0.25, 0.6113], ["O", "8d", 0.2006, 0.5587, 0.6973]], "relaxed_in": "r²SCAN", "starting_structure": "a calculated one from the Open Quantum Materials Database"}, "values": {"net_doping_per_cm3": [1e+18, 1e+19, 1e+20, 1e+21], "seebeck_coefficient_microvolt_per_K": {"300 K": [706, 508, 316, 156], "600 K": [818, 620, 422, 232], "900 K": [870, 672, 474, 278]}, "seebeck_coefficient_with_scattering_by_density_of_states_microvolt_per_K": {"300 K": [611, 413, 219, 65], "600 K": [725, 527, 330, 147], "900 K": [792, 594, 396, 205]}, "seebeck_coefficient_by_axis_microvolt_per_K": {"a": {"300 K": [716, 518, 327, 173], "600 K": [837, 639, 442, 251], "900 K": [887, 689, 491, 295]}, "b": {"300 K": [715, 517, 323, 151], "600 K": [811, 613, 416, 224], "900 K": [865, 666, 468, 273]}, "c": {"300 K": [694, 496, 304, 148], "600 K": [807, 609, 412, 223], "900 K": [858, 660, 462, 266]}}, "conductivity_over_relaxation_time_1e18_per_ohm_m_s": {"300 K": [0.0094, 0.094, 0.93, 8.6], "600 K": [0.0071, 0.071, 0.71, 6.7], "900 K": [0.0054, 0.054, 0.54, 5.2]}, "conductivity_over_relaxation_time_by_axis_1e18_per_ohm_m_s": {"a": {"300 K": [0.0078, 0.078, 0.78, 7.5], "600 K": [0.0068, 0.068, 0.67, 6.5], "900 K": [0.0056, 0.056, 0.56, 5.4]}, "b": {"300 K": [0.0082, 0.082, 0.82, 7.9], "600 K": [0.0062, 0.062, 0.61, 5.7], "900 K": [0.0046, 0.046, 0.45, 4.3]}, "c": {"300 K": [0.012, 0.12, 1.2, 10], "600 K": [0.0084, 0.084, 0.84, 7.7], "900 K": [0.0061, 0.061, 0.6, 5.7]}}, "fermi_level_below_the_valence_band_top_eV": {"300 K": [-0.14, -0.08, -0.02, 0.06], "600 K": [-0.36, -0.24, -0.12, 0.01], "900 K": [-0.6, -0.42, -0.25, -0.06]}, "conductivity_mass_in_electron_masses": {"300 K": [3.0, 3.0, 3.0, 3.3], "600 K": [4.0, 4.0, 4.0, 4.2], "900 K": [5.2, 5.2, 5.2, 5.5]}, "seebeck_mass_in_electron_masses": {"300 K": [5.2, 5.2, 5.4, 6.5], "600 K": [6.2, 6.2, 6.2, 6.3], "900 K": [6.1, 6.2, 6.2, 6.1]}, "highest_power_factor_over_relaxation_time_1e10_W_per_m_K2_s": {"300 K": 21, "600 K": 36, "900 K": 40}, "doping_at_that_power_factor_per_cm3": {"300 K": 1e+21, "600 K": 1e+21, "900 K": 1e+21}, "seebeck_coefficient_at_that_power_factor_microvolt_per_K": {"300 K": 156, "600 K": 232, "900 K": 278}, "gap_of_these_bands_eV": 4.13}, "ground_state": {"method": "r²SCAN", "program": "dft", "energy_above_hull_meV_per_atom": 47, "magnetic_order": "none"}, "notes_on_the_results": {"notes": ["The bands are r²SCAN's, corrected by a fit to HSE06's own levels at 40 k-points. Near the edges the fit misses a point that is left out of it by about 6 meV, on average.", "The bands have a gap of 4.13 eV, against a gap of 3.21 eV in r²SCAN with spin–orbit coupling.", "Within 0.3 eV of their top, the valence bands have maxima at Γ (one valley), at a point near k = (0.17, 0, 0) (2 valleys, 0.06 eV lower), at the zone-boundary point k = (0.5, 0, 0) (one valley, 0.12 eV lower), at a point near k = (0.11, 0.5, 0) (2 valleys, shared by 2 bands, 0.19 eV lower) and further off at other points. Here k is in the reciprocal axes of the conventional cell. Valleys with a barrier of under 15 meV between them count as one.", "The highest power factor is sought among the dopings of 10¹⁷ to 10²¹ per cm³ that give the coefficient the carriers' own sign, and leave the Fermi level within 0.5 eV of the gap. At 300, 600 and 900 K it is still rising at one of those limits.", "The remaining notes are on the crystal's structure and ground state.", "Another structure of this formula, one from the Materials Project in space group P6_3/mmc, lies 15 meV per atom below the crystal."]}, "run_times": {"this_property": ["r²SCAN+SOC single point with band energies, 5 runs (20 atoms, 75 k-points): from 6 s (bands at 5 k-points) to 23 s (bands at 29 k-points) on 16 vCPUs, summing to 73 s.", "Gaussian-process model of a hybrid's correction to the bands, 3 runs: 1 to 2 s each on 4 vCPUs (AMD EPYC), summing to 5 s.", "HSE06+SOC single point with band energies, 2 runs (20 atoms, 24 k-points, light settings): 59 s (bands at 12 k-points) and 4.7 min (bands at 18 k-points) on 16 vCPUs.", "BoltzTraP2, band interpolation and Boltzmann transport (20 atoms, 14 bands, 131 irreducible k-points): 6 s on 4 vCPUs (AMD EPYC).", "BoltzTraP2, band interpolation and search for valleys (20 atoms, 14 bands, 131 irreducible k-points): 3 s on 4 vCPUs (AMD EPYC).", "Together these used 1.8 vCPU-hours."]}}